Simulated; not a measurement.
{"step": "SiH3N(C(CH3)(NCH(CH3)2))(CH(CH3)2)* → iPr-amd* + SiH3*", "abbreviations": {"iPr-amd": "N,N'-diisopropylacetamidinate, C8H17N2"}, "face": "Cu(111)", "about": "Part of a network of reactions for the thermal atomic layer deposition of Cu on itself. The slab was cut from the crystal at rev-vdW-DF2's lattice (a = 3.608 Å), and is 6.2 Å thick, with its lowest 50% of atoms held. In rev-vdW-DF2's tests of this slab with Cl, CO and an adatom, a finer k-mesh than the energies' moved an energy of adsorption by up to 0.02 eV (1.4%), a wider cell (where the site was the same) by 0.03 eV (2.2%), and more held layers by 0.04 eV (3.0%), where the percentages are of those energies' mean size.", "method": "Plane-wave PAW DFT in our DFT code. rev-vdW-DF2 made the structures and vibrations, from starts that learned potentials proposed, and r²SCAN+rVV10, optB88-vdW and RPBE are single points on those structures. optB88-vdW is close kin to rev-vdW-DF2, so their agreement shows little, and RPBE has no dispersion, so it binds large fragments too weakly. A star marks what is adsorbed. Each fragment is alone in its cell on a clean face, where a film that grows is crowded and rough. Energies are electronic, with no zero-point energy unless they say so. The slab is Cu100, with its lowest 50 atoms held, in a cell of 1.41 nm² by 25 Å, with a dipole correction. Its k-mesh is 2×2 shifted for structures and 3×3 shifted for energies, which are extrapolated from a Gaussian smearing of 0.2 eV. Each energy had a search for lower electronic states. rev-vdW-DF2's also tested for a magnet, and the other methods have spin only where it found one. Wavenumbers are with the slab held still, so by the reduced mass the stretch of a bond to one of its atoms is too low, by up to about half where that atom is much the lighter. Reactants and products are each at their lowest found, and apart, from runs that aren't among those timed here. For a metal complex that any cycle doses, a whole silane, H2, O2, O3 and N2O, that is only among the forms in which it lands from the gas. Free molecules and solids were relaxed in rev-vdW-DF2 too, in cells and meshes of their own, and each method has one cutoff for them and the slab. Atoms count as bonded within 1.22 times the sum of their covalent radii plus 0.1 Å, and hollows of different stacking aren't told apart.", "search": "The learned potential PET-MAD began 18 scans and 40 guesses with the bonds half made, and refined the lowest, which it also tried at 24 other places. Another learned potential climbed from 32 copies of the lowest tops. DFT tried 3 of the lowest paths, and a lower one may exist. Moves between sites and conformers are taken to be faster than the step. One calculator jumped between all these structures, which is the likely cause of any warning on its trajectory's energy.", "known_errors": ["Against 15 barriers of small molecules on Ru, Rh, Ir and NiAl, derived from measurements (three are those of functionals that match molecular beams, one of them RPBE), the mean absolute error was 0.41 eV (46% of the mean size) in rev-vdW-DF2, 0.50 (55%) in r²SCAN+rVV10, 0.35 (39%) in optB88-vdW and 0.16 (18%) in RPBE. On average rev-vdW-DF2 put the 7 from the gas 0.56 eV (77%) too low, the 5 splittings on the surface 0.29 eV (31%) too low and the 3 recombinations 0.28 eV (22%) too high. In rev-vdW-DF2, 29 differences between them of over 0.2 eV (0.87 on average) were 58% off, and 86% had the right sign. So rev-vdW-DF2 missed our pass mark (0.2 eV and 25%, with differences under 50% off and 85% right in sign). RPBE met it. Trends between faces are barely tested. No measured case had a halogen, a precursor or a large ligand, or was on Mo or a silicide.", "A random 162 steps were searched again on PET-MAD alone, about three times as hard and from another seed. In rev-vdW-DF2 its top was over 0.1 eV lower (about 14% of a typical barrier) in 24, and that much higher in 11. Only 10 of the lower ones were converged saddles that lead to the products, and those were at most 0.5 eV lower.", "As a test of the program alone, VASP made r²SCAN+rVV10 single points on the same structures for 1099 steps of smaller fragments without spin. Its barriers differed from our DFT code's by a mean 0.004 eV (0.6% of their mean size), and by at most 0.03."], "outcome": "The top is a saddle that was converged on DFT's forces, with a negative curvature along its mode. DFT relaxations from its two sides gave the structures before and after it. Those could stop at 0.05 eV/Å, so either may be a shelf and no true minimum.", "top_above_the_reactants_eV": {"rev-vdW-DF2": 0.49, "r²SCAN+rVV10": 0.49, "optB88-vdW": 0.5, "RPBE": 0.62, "range": "0.13 eV, 25% of their mean size (0.01 eV without RPBE)"}, "top_above_the_free_molecule_eV": {"rev-vdW-DF2": -0.41, "r²SCAN+rVV10": -1.04, "optB88-vdW": -0.39, "RPBE": 1.91, "range": "2.95 eV, 315% of their mean size (0.65 eV without RPBE)", "signs": "differ, but only by RPBE's"}, "reaction_energy_eV": {"rev-vdW-DF2": -0.1, "r²SCAN+rVV10": -0.11, "optB88-vdW": -0.16, "RPBE": -0.29, "range": "0.19 eV, 115% of their mean size (0.06 eV without RPBE)", "signs": "agree"}, "rates": {"about": "By transition-state theory, at kT/h over the highest in free energy of the top and the two sides, with no tunnelling, diffusion or count of equivalent paths. Where two fragments meet, a constant is per site, and is to be multiplied by both coverages. The adsorbate's atoms vibrate harmonically on a rigid slab, with imaginary modes and those under 50 cm⁻¹ raised to that, which understates the entropy of what is loosely bound.", "°C": [200, 300, 400], "forward": {"rev-vdW-DF2_zero_point_change_to_the_top_eV": -0.03, "rev-vdW-DF2_prefactor_over_the_top_at_300_°C_per_s": "2.6e+12", "log10_rate_constant_per_s": {"rev-vdW-DF2": [7.5, 8.4, 9.0], "r²SCAN+rVV10": [7.5, 8.4, 9.0], "optB88-vdW": [7.3, 8.3, 8.9], "RPBE": [6.1, 7.3, 8.1], "range": [1.4, 1.1, 0.9], "range_without_RPBE": [0.2, 0.1, 0.1]}}, "backward": {"rev-vdW-DF2_zero_point_change_to_the_top_eV": 0.02, "rev-vdW-DF2_prefactor_over_the_top_at_300_°C_per_s": "2.2e+11", "log10_rate_constant_per_s": {"rev-vdW-DF2": [4.9, 6.0, 6.7], "r²SCAN+rVV10": [4.8, 5.9, 6.7], "optB88-vdW": [4.2, 5.4, 6.2], "RPBE": [1.6, 3.3, 4.4], "range": [3.3, 2.7, 2.3], "range_without_RPBE": [0.7, 0.6, 0.5]}}, "from_the_gas": {"about": "Of an ideal gas that is trapped at every collision, and then either leaves or takes this step, on 15 sites a nm².", "collisions_per_site_and_s_at_10_Pa": [6200.0, 5600.0, 5200.0], "log10_chance_per_collision": {"rev-vdW-DF2": [-2.3, -3.1, -3.6], "r²SCAN+rVV10": [0.0, 0.0, 0.0], "optB88-vdW": [-2.5, -3.3, -3.7], "RPBE": [-27.1, -23.5, -21.0], "range": [27.1, 23.5, 21.0], "range_without_RPBE": [2.5, 3.3, 3.7]}}}, "in_rev-vdW-DF2": {"apart": {"SiH3N(C(CH3)(NCH(CH3)2))(CH(CH3)2)*": "N to 1 Cu; Si to 3 Cu; H to 1 Cu (×2)", "iPr-amd*": "N to 1 Cu (×2)", "SiH3*": "Si to 3 Cu; H to 1 Cu"}, "along_the_path": {"before": {"eV_against_the_top_on_the_structures_mesh": -0.52, "parting_N17–Si18_Å": 1.82, "bonded": "N to 1 Cu; Si to 3 Cu; H to 1 Cu (×2)"}, "top": {"eV_against_the_top_on_the_structures_mesh": 0.0, "parting_N17–Si18_Å": 2.5, "bonded": "N to 1 Cu (×2); Si to 3 Cu; H to 1 Cu (×2)"}, "after": {"eV_against_the_top_on_the_structures_mesh": -0.55, "parting_N17–Si18_Å": 3.63, "bonded": "N to 1 Cu (×2); Si to 3 Cu; H to 1 Cu"}}, "at_the_top": {"bonds_to_the_slab_Å": {"N6–Cu(s)": [2.02], "N17–Cu(s)": [2.08], "Si18–Cu(s)": [2.32, 2.32, 2.48], "H19–Cu(s)": [1.7], "H21–Cu(s)": [1.72]}, "own_bonds_Å": {"C1–C5": 1.51, "C5–N6": 1.32, "N6–C7": 1.49, "C7–C9": 1.53, "C7–C13": 1.53, "C5–N17": 1.37, "Si18–H19": 1.62, "Si18–H20": 1.5, "Si18–H21": 1.6, "N17–C22": 1.5, "C22–C24": 1.53, "C22–C28": 1.54}, "bader_charge_e": -0.32, "bader_charges_e": {"C1": 0.02, "C5": 0.99, "N6": -1.1, "C7": 0.32, "C9": 0.02, "C13": 0.02, "N17": -1.08, "Si18": 1.83, "C22": 0.32, "C24": 0.01, "C28": 0.02}, "work_function_eV": {"clean": 5.04, "with_it": 3.96}, "d_band_centre_of_the_bonded_atoms_when_clean_eV": -2.45, "largest_move_of_a_slab_atom_Å": 0.19, "wavenumbers_cm-1": "225i 44 60 64 74 95 125 137 140 162 176 179 183 212 214 217 234 279 295 310 325 378 388 409 421 436 473 524 567 591 655 687 711 759 780 853 889 897 899 923 929 982 1008 1014 1080 1096 1111 1113 1119 1122 1138 1157 1266 1275 1279 1314 1340 1347 1351 1363 1368 1373 1412 1413 1419 1427 1430 1438 1442 1447 1456 1462 1475 1501 1571 2113 2701 2778 2883 2928 2932 2949 2968 2971 2993 2996 3005 3011 3016 3021 3031 3041 3131", "structure_Å": "C1 0.00 0.00 4.41; H2 -0.66 0.82 4.73; H3 -0.38 -0.93 4.82; H4 0.99 0.18 4.84; C5 0.06 -0.02 2.89; N6 -0.41 -1.02 2.18; C7 -1.05 -2.21 2.80; H8 -1.35 -2.81 1.91; C9 -2.37 -1.93 3.52; H10 -3.02 -1.31 2.88; H11 -2.89 -2.89 3.69; H12 -2.26 -1.43 4.49; C13 -0.07 -3.13 3.53; H14 0.82 -3.30 2.91; H15 0.26 -2.74 4.51; H16 -0.55 -4.10 3.71; N17 0.52 1.11 2.25; Si18 -1.55 2.45 1.80; H19 -0.30 3.46 1.69; H20 -2.11 2.82 3.14; H21 -1.96 0.91 1.70; C22 1.54 1.99 2.91; H23 1.76 2.73 2.12; C24 2.86 1.26 3.18; H25 3.18 0.70 2.28; H26 3.65 1.98 3.43; H27 2.79 0.53 4.00; C28 1.12 2.83 4.13; H29 1.82 3.68 4.20; H30 1.16 2.29 5.08; H31 0.11 3.25 4.01; Cu(s) -0.48 -1.12 0.17; Cu(s) 0.79 1.10 0.19; Cu(s) -1.89 1.05 -0.01; Cu(s) -3.07 3.34 0.06; Cu(s) -0.47 3.42 0.00"}}, "notes": ["Whatever has over nine atoms other than H is in a wider cell than the rest. Each energy is taken against its own cell's clean slab.", "In RPBE the reactant lies above the free molecule at this structure, so that method's rates here mean little."], "run_times": ["a search for a fragment's poses with the learned potential PET-MAD (131 atoms): 4,532 s on 16 vCPUs (Intel Xeon).", "a search for a step's saddles with the learned potential PET-MAD (131 atoms): 2,006 s on 16 vCPUs (AMD EPYC).", "rev-vdW-DF2 search for a saddle and its ends in our DFT code, with the learned potential PET-MAD choosing the steps (131 atoms): 3,670 s on 16 vCPUs (Intel Xeon).", "rev-vdW-DF2 relaxation of a slab in our DFT code (100 atoms): 52 s on 16 vCPUs (AMD EPYC).", "rev-vdW-DF2 single point on a slab in our DFT code, with a search for lower electronic states, 3 runs (100 to 131 atoms): 39 to 1,230 s each on 16 vCPUs (AMD EPYC, Intel Xeon).", "r²SCAN+rVV10 single point on a slab in our DFT code, with a search for lower electronic states, 2 runs (100 to 131 atoms): 264 to 1,058 s each on 16 vCPUs (AMD EPYC, Intel Xeon).", "optB88-vdW single point on a slab in our DFT code, with a search for lower electronic states, 2 runs (100 to 131 atoms): 194 to 264 s each on 16 vCPUs (Intel Xeon).", "RPBE single point on a slab in our DFT code, with a search for lower electronic states, 2 runs (100 to 131 atoms): 118 to 182 s each on 16 vCPUs (Intel Xeon).", "searches for saddles and their ends with a learned potential, and not DFT (131 atoms): 20 s on one shared H100.", "rev-vdW-DF2 force constants of an adsorbate by finite differences in our DFT code, 6 runs (131 atoms): 1,065 to 3,872 s each on 16 vCPUs (AMD EPYC, Intel Xeon)."]}